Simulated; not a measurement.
{"formula": "CoRhZnSn", "space_group": "F-43m", "property": "plasma frequency and Fermi velocity", "method": {"name": "r²SCAN", "program": "The DFT code and BoltzTraP2 26.3.1", "known_error": "In our tests on 28 metals, its plasma frequencies missed the measured ones by 13% in the median and were mostly too high, most of all in the magnets Fe and FeSn, at 1.7 and 2.6 times the measured."}, "notes": ["BoltzTraP2 interpolated the bands from 168 irreducible k-points. The sums over the Fermi surface are at 300 K, without spin–orbit coupling, averaged over magnetic domains. The plasma frequency is Drude's, unscreened. All electrons are taken to have one mean free path λ, which isn't calculated. Correlations that make electrons heavier are left out.", "These are the figures of the magnetic order that is given, and can change much with that order.", "The remaining notes are on the crystal's structure and ground state.", "r²SCAN puts the magnetic metals Cr, Fe and Co too low in energy beside many of their compounds, so one that has been made can seem unstable, most of all where that element is among its competing phases.", "r²SCAN can give a metal moments that are too large, or that the real one lacks, and can choose the wrong order."], "structure": {"cell": {"a": 6.13}, "sites": [["Co", "4a", 0, 0, 0], ["Rh", "4b", 0.5, 0.5, 0.5], ["Zn", "4c", 0.25, 0.25, 0.25], ["Sn", "4d", 0.75, 0.75, 0.75]], "relaxed_in": "r²SCAN", "starting_structure": "a calculated one from the Open Quantum Materials Database"}, "values": {"plasma_frequency_eV": 4.8, "rms_fermi_velocity_1e5_m_per_s": 6.71, "resistivity_times_mean_free_path_1e-16_ohm_m2": 14.8}, "ground_state": {"method": "r²SCAN", "program": "dft", "energy_above_hull_meV_per_atom": 93, "magnetic_order": "antiferromagnetic"}, "notes_on_the_results": {"notes": ["On their own k-mesh, these sums have 0.28 states per eV and atom at the Fermi level."]}, "run_times": {"this_property": ["r²SCAN single point with band energies, 3 runs (8 atoms, 768 k-points, spin-polarised): from 15 s (bands at 75 k-points) to 32 s (bands at 320 k-points) on 16 vCPUs (AMD EPYC), summing to 70 s.", "BoltzTraP2, band interpolation and Boltzmann transport, 2 runs (8 atoms, 10 bands): 8 s (168 irreducible k-points) and 9 s (75 irreducible k-points) on 4 vCPUs (Intel Xeon).", "Together these used 20 vCPU-minutes."]}}